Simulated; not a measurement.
{"fragment": "Ir(CO)", "formula": "IrCO", "covered_by": "Al(CH3)*, 7 in the cell, or 6.8 a nm²", "face": "IrAl(110)", "about": "Part of a network of reactions for the thermal atomic layer deposition of IrAl on itself. The slab was cut from the crystal at rev-vdW-DF2's lattice (a = 3.006 Å), and is 6.5 Å thick, with its lowest 50% of atoms held and Al and Ir outermost. In rev-vdW-DF2 it had the lowest surface energy, by only 1 to 3%, of 8 endings of 5 low-index faces that aren't polar, each in its smallest cell, at chemical potentials midway between those of the film's equilibria with its two neighbouring solids. In rev-vdW-DF2's tests of this slab with Cl, CO and an adatom, a finer k-mesh than the energies' moved an energy of adsorption by up to 0.04 eV (2.2%), a wider cell (where the site was the same) by 0.02 eV (1.0%), and more held layers by 0.08 eV (4.1%), where the percentages are of those energies' mean size.", "method": "Plane-wave PAW DFT in our DFT code. rev-vdW-DF2 made the structures and vibrations, from starts that learned potentials proposed, and r²SCAN+rVV10, optB88-vdW and RPBE are single points on those structures. optB88-vdW is close kin to rev-vdW-DF2, so their agreement shows little. RPBE has no dispersion, so it binds large fragments too weakly, to the slab and to each other. A star marks what is adsorbed. Energies are electronic, with no zero-point energy unless they say so. PET-MAD ran with D3 dispersion. The slab is Al32Ir32, with its lowest 32 atoms held, in a cell of 1.02 nm² by 25 Å, with a dipole correction. Its k-mesh is 2×2 shifted for structures and 3×3 for energies, which are extrapolated from a Gaussian smearing of 0.2 eV. Each energy had a search for lower electronic states. rev-vdW-DF2's also tested for a magnet, and the other methods have spin only where it found one. In a bond or a structure the slab's atoms are marked (s) and the layer's (l), and z is from the slab's highest atom under the layer alone. Atoms count as bonded within 1.22 times the sum of their covalent radii plus 0.1 Å, and hollows of different stacking aren't told apart. Wavenumbers are with the slab held still, so by the reduced mass the stretch of a bond to one of its atoms is too low, by up to about half where that atom is much the lighter. The layer is held still too, so the stretch of a heavy atom's bond to one of its light atoms can be several times too low. The layer's copies are spectators, and whatever the equation names is added to them. Every structure has that same count, which stay whole on the slab but are arranged anew, and its energy is taken against the layer alone, as its own search arranged it, which needn't be the lowest way. What is added can squeeze the spectators into the rest of a small cell, which can cost more than on a wide face at this coverage. Only a metal atom that is added, bare or in a complex, may bond to spectators, and not if one of its ligands is their like. Any other bond to one counts as another species, and so as another step. Whether such a layer would form, or last at a process's temperature, isn't tested here.", "the_layer_alone_in_rev-vdW-DF2": {"copies_by_their_bonds": {"Al to 2 Al and 2 Ir": 7}, "contacts_of_bonding_length_between_copies": {"Al–Al": 4}}, "known_errors": ["Against 9 binding energies of H, O and small molecules on Ru, Rh and Ir, derived from measurements, the mean absolute error was 0.33 eV (29% of the mean size) in rev-vdW-DF2, 0.49 (43%) in r²SCAN+rVV10, 0.33 (29%) in optB88-vdW and 0.29 (25%) in RPBE. In rev-vdW-DF2, all of them were too strong. RPBE's error is mostly that of NH₃ and two alkanes, which it binds too weakly or not at all. In rev-vdW-DF2, 7 differences between them of over 0.2 eV (0.61 on average) were 25% off, and 100% had the right sign. So rev-vdW-DF2 missed our pass mark (0.2 eV and 25%, with differences under 50% off and 85% right in sign). Trends between faces are barely tested. No measured case had a halogen, a precursor or a large ligand, or was on Mo or a compound.", "In all 26 whole reactions that were checked against tabulated enthalpies (of metal halides, carbonyls and RuO₄), all four methods put the way from the gaseous precursor to the film too far uphill, by a mean 1.6 to 1.9 eV a molecule (47% to 57% of the mean size). Their spread doesn't show this error, and how it's shared among the steps is unknown.", "That check is of clean faces. Among spectators only two values were checked, water's binding among O on Ru and CO's barrier to burning among O on Rh (with 0.44 of a layer, against the measured 0.5), and the mean absolute error was 0.18 eV (20% of the mean size) in rev-vdW-DF2, 0.33 (37%) in r²SCAN+rVV10, 0.18 (21%) in optB88-vdW and 0.27 (30%) in RPBE. These are too few for a pass.", "A lower arrangement may exist. A fragment that is no step's reactant has seldom had such a start.", "Of 161 random states and tops on covered faces, a search twice as long from another seed found one lower by over 0.1 eV for 29 (18%), by 1.12 eV at most, and only a higher one for 25. It found one for 1 of the 2 that had none.", "In 14 random cases with no spin in the narrower cells, VASP's r²SCAN+rVV10 gave the saddles' heights over their two ends within 0.008 eV of this program's on average (1.0% of their mean size), and 0.04 eV at worst."], "search": "The learned potential PET-MAD relaxed 72 starts, and then 32 changes to the lowest. Some were set aside, as it bonded to a spectator (5 starts); a spectator broke up (5 starts); a spectator rose out of contact with the slab (2 starts). Another learned potential relaxed the lowest again. DFT relaxed 3 of the proposed structures.", "reaction": "Ir(solid) + CH4(g) + H2O(g) → Ir(CO)* + 3 H2(g)", "its_energy_eV": {"covered": {"rev-vdW-DF2": -0.25, "r²SCAN+rVV10": -0.09, "optB88-vdW": -0.38, "RPBE": 0.38, "range": "0.76 eV, 276% of their mean size (0.29 eV without RPBE)", "signs": "differ, but only by RPBE's"}, "clean": {"rev-vdW-DF2": 2.11, "r²SCAN+rVV10": 2.33, "optB88-vdW": 1.89, "RPBE": 2.19}}, "rise_from_the_clean_face_eV": {"rev-vdW-DF2": -2.35, "r²SCAN+rVV10": -2.42, "optB88-vdW": -2.27, "RPBE": -1.81, "range": "0.61 eV, 28% of their mean size (0.15 eV without RPBE)", "signs": "agree"}, "in_rev-vdW-DF2": {"bonded": "Ir to 2 Al and 2 Ir; Ir to a spectator's Al (×4)", "bonded_on_the_clean_face": "Ir to 2 Al and 2 Ir", "bonds_to_the_slab_Å": {"Ir1–Al(s)": [2.52, 2.57], "Ir1–Ir(s)": [2.96, 2.96]}, "own_bonds_Å": {"Ir1–C2": 1.86, "C2–O3": 1.17}, "bader_charge_e": -2.8, "bader_charges_e": {"Ir1": -2.52, "C2": 0.84, "O3": -1.12}, "work_function_eV": {"the_layer_alone": 3.71, "with_it": 4.68}, "wavenumbers_cm-1": "62 85 123 141 146 422 468 524 1939", "to_the_nearest_spectators_Å": ["Ir1–Al(l) 2.53", "Ir1–Al(l) 2.53", "Ir1–Al(l) 2.54", "Ir1–Al(l) 2.58"], "structure_Å": "Ir1 0.00 0.00 1.89; C2 0.09 0.15 3.75; O3 0.14 0.21 4.91; Al(s) -0.94 -1.31 -0.11; Al(s) 0.89 1.30 -0.08; Ir(s) -1.79 1.23 -0.11; Ir(s) 1.74 -1.26 -0.14; Al(l) 0.73 -2.42 1.96; Al(l) 2.53 -0.02 1.97; Al(l) -0.90 2.38 1.99; Al(l) -2.54 -0.44 1.96"}, "run_times": ["a search for a fragment's layers with the learned potential PET-MAD (124 atoms): 3,212 s on 16 vCPUs (AMD EPYC).", "anneals by molecular dynamics, and relaxations with a learned potential, and not DFT (99 atoms): 97 s on one shared H100.", "relaxations with a learned potential, and not DFT, 2 runs (99 to 102 atoms): 1 s each on one shared H100.", "rev-vdW-DF2 relaxation of a slab in our DFT code, 7 runs (99 to 102 atoms): 77 to 397 s each on 16 vCPUs (AMD EPYC, Intel Xeon).", "rev-vdW-DF2 single point on a slab in our DFT code, with a search for lower electronic states, 3 runs (99 to 102 atoms): 41 to 271 s each on 16 vCPUs (AMD EPYC).", "a search for a fragment's poses with the learned potential PET-MAD (67 atoms): 257 s on 16 vCPUs (AMD EPYC).", "a search for a fragment's poses among spectators with the learned potential PET-MAD (102 atoms): 665 s on 16 vCPUs (AMD EPYC).", "r²SCAN+rVV10 single point on a slab in our DFT code, with a search for lower electronic states, 2 runs (99 to 102 atoms): 129 to 173 s each on 16 vCPUs (AMD EPYC).", "optB88-vdW single point on a slab in our DFT code, with a search for lower electronic states, 2 runs (99 to 102 atoms): 54 to 164 s each on 16 vCPUs (AMD EPYC, Intel Xeon).", "RPBE single point on a slab in our DFT code, with a search for lower electronic states, 2 runs (99 to 102 atoms): 41 to 109 s each on 16 vCPUs (AMD EPYC, Intel Xeon).", "rev-vdW-DF2 force constants of an adsorbate by finite differences in our DFT code (102 atoms): 224 s on 16 vCPUs (AMD EPYC)."]}